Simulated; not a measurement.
{"material": "amorphous InGaZnO₄", "defect": "interstitial Zn", "method": "These results are calculated by density functional theory, in the hybrid HSE06 unless a key names another functional. The film is modelled by 6 periodic cells, with no surface, which were chosen from 8 for a low energy and a wide gap. First the learned potential PET-MAD-S 1.6 quenched them from the melt at about 60 K/ps, with springs to keep hot anions from pairing. r²SCAN then aged each by keeping whichever of over 100 local disturbances lowered it, and r²SCAN+rVV10 relaxed it to zero stress. Plain r²SCAN then relaxed its atoms once more. Each site is a random hollow of a cell. The film only relaxes about the defect, and isn't melted or annealed with it. The search can move the defect by a bond or more, and to another place at each charge. Our plane-wave PAW DFT code relaxed each charge at fixed volume and spin, first in r²SCAN (500 eV) from distorted starts and from the neighbouring charges' structures, and then in HSE06 (450 eV) from the best of those, at the k-point (¼, ¼, ¼), with Γ too for the band edges. Spin–orbit coupling and zero-point motion are left out. Charged cells have Kumagai and Oba's correction, and vertical levels that of Gake et al., both in our own code, with the film's dielectric constants from perturbation theory in r²SCAN, at Γ in one to three of its cells.", "known_error": "In our tests, mostly on vacancies, H and main-group guests in oxides and nitrides, a site's thermodynamic level in HSE06 moved by 0.05 eV in VASP at the same structures (root mean square), by 0.2 in a cell four times as large, and by 0.2 with 60% more starts, which moved a mean of six sites by 0.1. Most hardly moved, and a few by 1 eV or more. Those starts moved HSE06's vertical levels by 0.4 eV, and formation energies in both HSE06 and r²SCAN by 0.2, apart from two sites in Si₃N₄. Where we compared them, HSE06's gaps of such cells lay from about 1.5 eV under measured ones (SiO₂ and AlN) to about 1 over (Nb₂O₅), so whether a level near an edge is in a real film's gap isn't settled.", "check_against_measurements": "In HSE06, eleven vertical levels in amorphous oxides were 0.9 eV from measured absorption, photoemission and detrapping energies (root mean square), which misses our bar of 0.6, though an absorption also has the attraction that these leave out. The error in a change was 1.2 eV, against 2.1 for predicting none. HSE06's thermodynamic levels in two silicate glasses failed against redox potentials in melts: under 80% of pairs were in order, and changes were worse than predicting none. A melt compensates each charge and these cells don't, and the errors follow the defect's charge, by about 1 eV for each unit.", "definitions": "A level is the Fermi level at which two relaxed charges are equal in energy, whatever barrier lies between them. A vertical level keeps the atoms of its first charge, and has no attraction between electron and hole. Each method's edges are its own highest filled and lowest empty levels of the same cell with nothing added. They can be tail states, and they and the film's own traps can lie on the miscoordinated atoms that a fast quench leaves. U is the level at which a charge gains an electron less that at which it loses one. It is given only at sites where every carrier is on or beside the defect, so its mean needn't be the difference of the mean levels. A carrier counts as spread if under about half of it lies in a sphere of 15 atoms' volume. So small a cell can't hold a shallow, hydrogen-like state. A state with no unpaired electron is spin-restricted. Each method has its own state of each charge, which is the lowest that it found, except that one with a spread carrier has to be 0.7 eV lower to count, and one with a carrier trapped elsewhere 0.5 eV. Charges that weren't tried can be lower, as the film itself can trap further carriers. A bond is any contact within 0.45 Å of the covalent radii's sum that no third atom bridges at over 80°. Formation energies have the Fermi level at the method's own valence edge, and exchange atoms with hcp Zn. They leave out what the glass itself gained, where undoing the defect shows a gain. An atom's spin or share is that in its Voronoi cell.", "charges_tried": ["+2", "+1", "0"], "site": "2 of 6", "place_angstrom": [0.47, 4.63, 5.21], "the_host_cells_atoms_by_number_of_bonds_in_r2scan": {"Ga": {"4": 6, "5": 8, "6": 1}, "In": {"5": 10, "6": 5}, "O": {"3": 24, "4": 36}, "Zn": {"4": 9, "5": 6}}, "structure_before_relaxing_made_from_the_r2scan_host": {"lattice_angstrom": [[10.762, 0.066, 0.097], [0.063, 10.805, 0.177], [0.095, 0.18, 10.939]], "positions_angstrom": {"Ga1": [2.59, 1.94, 9.95], "Ga2": [9.46, 5.18, 1.3], "Ga3": [8.39, 5.13, 3.94], "Ga4": [1.26, 4.55, 8.1], "Ga5": [6.29, 9.72, 11.12], "Ga6": [4.01, 0.73, 1.12], "Ga7": [6.74, 2.55, 2.58], "Ga8": [10.68, 6.8, 5.81], "Ga9": [8.2, 8.57, 4.91], "Ga10": [0.87, 7.82, 10.65], "Ga11": [3.27, 10.95, 4.59], "Ga12": [10.82, 9.31, 8.26], "Ga13": [5.03, 8.96, 6.16], "Ga14": [10.84, 10.17, 5.41], "Ga15": [7.65, 3.0, 7.92], "In16": [9.28, 6.02, 9.02], "In17": [0.11, 2.49, 3.29], "In18": [4.53, 4.32, 8.61], "In19": [1.58, 4.73, 0.12], "In20": [3.79, 6.86, 1.08], "In21": [5.02, 1.25, 7.4], "In22": [2.47, 7.81, 7.76], "In23": [6.45, 4.66, 0.59], "In24": [7.12, 6.26, 6.6], "In25": [5.58, 7.35, 9.18], "In26": [9.94, 1.98, 0.24], "In27": [10.5, 1.49, 8.12], "In28": [7.66, 9.73, 8.04], "In29": [9.11, 10.71, 2.88], "In30": [1.54, -0.77, 1.87], "O31": [0.79, 1.58, 9.8], "O32": [6.65, 2.2, 6.33], "O33": [8.01, 4.81, 7.81], "O34": [10.56, 5.55, 7.14], "O35": [3.7, 5.92, 4.23], "O36": [1.93, 3.27, 3.97], "O37": [2.5, 5.78, 7.56], "O38": [8.74, 2.41, 9.47], "O39": [5.19, 3.3, 3.35], "O40": [0.21, 6.23, 1.0], "O41": [3.24, 0.99, 2.78], "O42": [0.17, 4.73, 9.59], "O43": [0.91, 6.65, 4.17], "O44": [9.47, 10.35, 9.03], "O45": [1.7, 10.01, 4.28], "O46": [2.45, 6.85, 10.43], "O47": [6.78, 5.02, 4.88], "O48": [5.78, 6.3, 1.88], "O49": [5.98, 2.78, 8.81], "O50": [10.55, 3.63, 1.44], "O51": [3.52, 1.16, 5.84], "O52": [9.92, 0.97, 4.46], "O53": [4.34, 8.73, 8.19], "O54": [4.11, 3.74, 6.53], "O55": [4.89, 8.53, 10.82], "O56": [5.25, 6.01, 7.52], "O57": [10.02, 9.07, 4.0], "O58": [6.51, 7.97, 5.59], "O59": [0.98, 3.03, 7.03], "O60": [4.65, 9.75, 4.46], "O61": [8.87, 6.41, 2.65], "O62": [7.66, 8.47, 0.38], "O63": [3.41, 2.37, 0.53], "O64": [7.3, 1.08, 3.52], "O65": [8.87, 6.82, 5.34], "O66": [8.54, 0.46, 0.73], "O67": [9.07, 2.29, 6.86], "O68": [7.85, 4.05, 2.41], "O69": [2.81, 10.54, 0.41], "O70": [7.53, 7.61, 8.38], "O71": [5.66, 10.69, 1.51], "O72": [9.84, 4.11, 4.41], "O73": [6.04, 10.35, 6.89], "O74": [6.3, 2.59, 0.79], "O75": [10.92, 0.94, 1.97], "O76": [0.5, 8.24, 6.59], "O77": [1.64, 9.1, 9.21], "O78": [10.29, 7.79, 9.43], "O79": [2.63, 3.78, 9.35], "O80": [3.59, 0.92, 8.82], "O81": [8.37, 5.52, 10.86], "O82": [0.57, 10.71, 7.01], "O83": [2.87, 4.91, 1.76], "O84": [3.44, 7.96, 5.93], "O85": [5.09, 5.59, 10.27], "O86": [6.61, 10.75, 9.64], "O87": [8.71, 9.92, 6.14], "O88": [10.83, 8.96, 1.07], "O89": [7.55, 9.1, 3.23], "O90": [2.63, 8.15, 2.28], "Zn91": [9.31, 9.74, 10.92], "Zn92": [3.38, 3.04, 2.48], "Zn93": [2.5, 2.79, 5.85], "Zn94": [7.36, 7.53, 2.01], "Zn95": [2.01, 5.19, 3.55], "Zn96": [7.1, 1.61, 10.35], "Zn97": [2.75, 7.88, 4.16], "Zn98": [6.07, 10.35, 3.41], "Zn99": [5.56, 3.35, 5.28], "Zn100": [5.35, 5.39, 3.52], "Zn101": [10.04, 3.86, 6.28], "Zn102": [10.63, 7.55, 2.73], "Zn103": [8.13, 1.13, 5.47], "Zn104": [3.49, 9.87, 9.66], "Zn105": [3.84, 5.79, 6.11], "Zn106": [0.47, 4.63, 5.21]}}, "gap_in_hse06_ev": 2.61, "gap_in_r2scan_ev": 1.39, "levels": [{"charges": "+2/+1", "above_valence_edge_in_hse06_ev": null, "below_conduction_edge_in_hse06_ev": null, "notes_on_hse06": ["Here there is no value, as a carrier is spread over the cell at charge +1."]}, {"charges": "+1/0", "above_valence_edge_in_hse06_ev": null, "below_conduction_edge_in_hse06_ev": null, "notes_on_hse06": ["Here there is no value, as a carrier is spread over the cell at charge +1 and 0."]}], "states_in_hse06": [{"charge": "+2", "unpaired_electrons": 0, "lowest_of_the_charges_tried_at_fermi_levels": "throughout the gap", "formation_energy_in_r2scan_ev": -4.2, "correction_included_in_hse06_ev": 0.78, "bonds_of_the_added_Zn": "O at 1.96, O at 1.97, O at 1.99, O at 2.01 Å", "Zn_atoms_that_moved_over_1.2_angstrom_and_may_have_moved_the_defect": 2, "unpaired_electrons_tried_in_either_method": [0], "starts": {"HSE06": 1, "r²SCAN": 9}, "largest_force_ev_per_angstrom": 0.013, "relaxed_positions_of_atoms_that_moved_over_0.15_angstrom": {"Ga10": [0.76, 7.67, 10.81], "In21": [5.03, 1.43, 7.36], "In22": [2.67, 7.6, 8.15], "In25": [5.78, 7.3, 9.27], "In27": [10.32, 1.51, 8.18], "O37": [2.62, 5.65, 7.62], "O51": [3.24, 0.96, 5.95], "O53": [4.5, 8.63, 8.31], "O54": [4.17, 3.46, 6.61], "O73": [5.91, 10.43, 6.96], "O76": [0.2, 8.41, 6.43], "O77": [1.83, 9.36, 8.77], "O78": [10.5, 7.74, 9.37], "O82": [0.5, 10.84, 6.97], "O84": [3.33, 8.02, 6.11], "Zn93": [2.26, 0.11, 7.39], "Zn104": [3.73, 9.81, 9.79], "Zn105": [3.9, 5.98, 6.14], "Zn106": [2.49, 2.83, 5.8]}}, {"charge": "+1", "unpaired_electrons": 1, "carriers": "some spread over the cell", "bonds_of_the_added_Zn": "O at 1.97, O at 1.97, O at 1.99, O at 2.01 Å", "Zn_atoms_that_moved_over_1.2_angstrom_and_may_have_moved_the_defect": 2, "atoms_with_most_spin": [{"atom": "In17", "spin": 0.02, "from_the_added_atom_angstrom": 3.5, "bonds": "O at 2.10, O at 2.12, O at 2.14, O at 2.16, O at 2.24 Å"}], "unpaired_electrons_tried_in_either_method": [1], "starts": {"HSE06": 2, "r²SCAN": 22}, "largest_force_ev_per_angstrom": 0.013, "relaxed_positions_of_atoms_that_moved_over_0.15_angstrom": {"Ga10": [0.76, 7.67, 10.81], "In21": [5.04, 1.43, 7.36], "In22": [2.68, 7.6, 8.16], "In25": [5.79, 7.29, 9.28], "In27": [10.33, 1.5, 8.18], "O37": [2.63, 5.64, 7.62], "O51": [3.24, 0.96, 5.95], "O53": [4.51, 8.63, 8.31], "O54": [4.17, 3.46, 6.61], "O73": [5.91, 10.43, 6.96], "O76": [0.2, 8.41, 6.43], "O77": [1.83, 9.36, 8.77], "O78": [10.51, 7.74, 9.36], "O82": [0.5, 10.84, 6.97], "O84": [3.33, 8.01, 6.12], "Zn93": [2.26, 0.1, 7.39], "Zn104": [3.74, 9.81, 9.79], "Zn105": [3.9, 5.97, 6.14], "Zn106": [2.49, 2.83, 5.8]}}, {"charge": "0", "unpaired_electrons": 0, "carriers": "some spread over the cell", "bonds_of_the_added_Zn": "O at 1.97, O at 1.97, O at 1.98, O at 2.01 Å", "Zn_atoms_that_moved_over_1.2_angstrom_and_may_have_moved_the_defect": 2, "unpaired_electrons_tried_in_either_method": [0, 2], "starts": {"HSE06": 1, "r²SCAN": 41}, "largest_force_ev_per_angstrom": 0.036, "relaxed_positions_of_atoms_that_moved_over_0.15_angstrom": {"Ga10": [0.76, 7.67, 10.8], "In21": [5.03, 1.43, 7.36], "In22": [2.68, 7.59, 8.17], "In25": [5.8, 7.29, 9.28], "In27": [10.33, 1.5, 8.19], "O37": [2.63, 5.64, 7.63], "O51": [3.24, 0.97, 5.95], "O53": [4.52, 8.62, 8.3], "O54": [4.17, 3.46, 6.61], "O73": [5.9, 10.43, 6.96], "O76": [0.2, 8.42, 6.43], "O77": [1.84, 9.37, 8.77], "O78": [10.51, 7.74, 9.36], "O82": [0.5, 10.85, 6.97], "O84": [3.32, 8.01, 6.12], "Zn93": [2.27, 0.1, 7.39], "Zn104": [3.75, 9.82, 9.78], "Zn105": [3.9, 5.97, 6.14], "Zn106": [2.49, 2.83, 5.81]}}]}